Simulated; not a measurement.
{"formula": "LuRuO4", "space_group": "P2_1/c", "property": "band gap and magnetic moments under pressure", "method": {"name": "r²SCAN, from cells of slightly less and more volume with the shape and atoms relaxed, at 0 K", "program": "dft", "known_error": "In our tests of r²SCAN on nine mostly stiff crystals without moments, the gap's dE/d ln V was on average 1.0 eV from the measured one and its dE/dP 7 meV per GPa, though a soft crystal's error per GPa can be many times that, and those tests say nothing of a magnet's slopes."}, "notes": ["The remaining notes are on the crystal's structure and ground state.", "r²SCAN can choose the wrong magnetic order, or give one to a crystal that really has none."], "caution": "Some of these results are doubtful; see the notes after them.", "structure": {"cell": {"a": 7.408, "b": 5.214, "c": 7.298, "beta": 98.72}, "sites": [["Lu", "4e", 0.1527, 0.2176, 0.3892], ["Ru", "4e", 0.337, 0.729, 0.1959], ["O", "4e", 0.1078, 0.5205, 0.176], ["O", "4e", 0.1874, 0.0128, 0.1174], ["O", "4e", 0.3296, 0.6255, 0.9416], ["O", "4e", 0.4341, 0.1025, 0.8055]], "relaxed_in": "r²SCAN", "starting_structure": "a guess, made by putting other elements into another crystal's structure, and relaxing or resizing it with learned potentials"}, "values": {"gap_slope_with_pressure_meV_per_GPa": -2.5, "gap_slope_with_log_volume_eV": 0.44, "least_direct_gap_slope_with_log_volume_eV": 0.76, "log_moment_slope_with_log_volume": 0.35, "hydrostatic_bulk_modulus_GPa": 172}, "ground_state": {"method": "r²SCAN", "program": "dft", "energy_above_hull_meV_per_atom": 0, "band_gap_eV": 0.79, "magnetic_order": "antiferromagnetic"}, "notes_on_the_results": {"notes": ["With 2% less and more volume (steps of 0.02 in ln V), and the shape and atoms relaxed, in the same magnetic order, the pressure changes by +3.59 and −3.30 GPa, which is a bulk modulus of 172 GPa. Each 1% of volume changes a by 0.47%, b by 0.26% and c by 0.30%, and the angles too.", "The r²SCAN gap changes by −12 meV when squeezed and by +6 meV when stretched, so dE/d ln V is 0.44 eV and dE/dP is −2.5 meV per GPa. The two sides differ, so that slope is rough.", "The least direct gap changes by −18 meV when squeezed and by +12 meV when stretched, so its dE/d ln V is 0.76 eV and its dE/dP is −4.4 meV per GPa.", "The integral of the spin density's size, which is 0.39 μB per atom, changes by −0.72% when squeezed and by +0.67% when stretched, so d ln m/d ln V is 0.35.", "In this method a strain lowers the structure's energy, so it is mechanically unstable, and these results are for it with its symmetry kept.", "A slope of under 1 eV in the volume is within the method's error, so even its sign is unsure.", "The remaining notes are on the crystal's structure and ground state.", "Without a U, the gap in r²SCAN of a compound with moments on an open d shell can be several times too narrow.", "The ground state leaves out spin–orbit coupling, which is strong on Ru, and can change or remove the moments, and with them the order and any gap."]}, "run_times": {"this_property": ["r²SCAN relaxation in a fixed cell, 7 runs (48 atoms, 80 k-points, spin-polarised): from 48 s (2 steps) to 4.5 min (5 steps) on 16 vCPUs, summing to 14 min.", "r²SCAN single point with band energies, 3 runs (48 atoms, 80 k-points, spin-polarised): from 62 s to 70 s (both of those: bands at 37 k-points) on 16 vCPUs (AMD EPYC), summing to 3.3 min.", "Together these used 4.7 vCPU-hours."]}}